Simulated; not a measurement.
{"formula": "Hf2MnRu", "space_group": "Fm-3m", "property": "optical response and colour of a metal", "method": {"name": "r²SCAN", "program": "dft", "known_error": "In our tests on 21 metals, its reflectance near 633 nm missed the measured one by 4 percentage points in the median, but by 19 to 28 in copper, TiN and AuAl₂, and in an earlier test by 38 in VN."}, "notes": ["The spectrum is that of independent particles, without local fields or spin–orbit coupling. The free electrons' damping isn't calculated, but taken as 0.1 eV. The transitions between bands are smeared by 0.1 eV, and their lifetimes, which would smooth peaks and dips, are left out.", "A reflectance is a flat surface's at normal incidence, and the colour is that of its mirror reflection in daylight. They and ε are means over polarisations. The film is free-standing and has that mean ε, and the sunlight is AM1.5G. The sphere is far smaller than the wavelength, and a value for a range is a mean over photon energy. The dip is the lowest clear local minimum from 390 to 750 nm, and its place is only rough.", "These are the figures of the magnetic order that is given, and can change much with that order. The plasma energy and colour can be far off if the moments are false. Its magnetic order, with its orbitals, has less symmetry than the structure, and so adds to any difference between polarisations. Domains, or warmth, would average that part out.", "The lowest plasmon is taken as the first energy at which ε₁ rises through zero with an ε₂ under 2, or under 5 if that zero is sharp. The strongest peak of energy loss can lie far higher. Over 8 eV ε₁ often grazes zero, so the plasmon can be many eV wide, and another zero could have counted. Its energy hasn't been tested against measurement.", "The remaining notes are on the crystal's structure and ground state.", "r²SCAN can give a metal moments that are too large, or that the real one lacks, and can choose the wrong order."], "caution": "The crystal's structure or ground state is in some doubt; see the notes after the results.", "values": {"unscreened_plasma_energy_of_free_electrons_eV": 4.12, "polarisation_of_plasmon_and_onset": "in the direction in which the crystal conducts best", "lowest_plasmon_eV": 16.16, "interband_onset_eV": null, "reflectance_percent": {"450 nm": 51, "550 nm": 49, "633 nm": 47, "650 nm": 47}, "permittivity_at_633_nm": {"ε1": 7.6, "ε2": 18}, "dip_in_reflectance": {"wavelength_nm": 620, "reflectance_percent": 47}, "interband_ε2": {"0.5 eV": 45, "0.75 eV": 34, "1 eV": 27, "1.25 eV": 24, "1.5 eV": 21, "2 eV": 18, "3 eV": 21, "5 eV": 11}, "colour_CIELAB": {"L*": 75, "a*": -1, "b*": -2, "C*": 2}, "sunlight_absorbed_by_an_opaque_piece_percent": 46, "daylight_through_a_10_nm_film_percent": 22, "width_of_hyperbolic_range_eV": null, "absorption_of_a_small_sphere_in_water_um2_per_um3": {"400 to 700 nm": 10, "700 to 1350 nm": 5.7}, "mean_interband_ε2_from_800_to_2500_nm": 29}, "structure": {"cell": {"a": 6.445}, "sites": [["Hf", "8c", 0.25, 0.25, 0.25], ["Mn", "4a", 0, 0, 0], ["Ru", "4b", 0.5, 0.5, 0.5]], "relaxed_in": "r²SCAN", "starting_structure": "a calculated one from the Alexandria database"}, "ground_state": {"method": "r²SCAN", "program": "dft", "energy_above_hull_meV_per_atom": 104, "magnetic_order": "ferromagnetic"}, "notes_on_the_results": {"notes": ["The free electrons' plasma energy is 4.12 eV (4.4 along c, 4.0 along b and 4.0 along a). The plasmon is given for light polarised in the direction in which the crystal conducts best. That polarisation's ε₁ first rises through zero at 1.17 eV, but with an ε₂ of 24 that is too damped to count as a plasmon. The lowest zero that is sharp, or has little loss, is the plasmon at 16.16 eV.", "For light polarised in the direction in which the crystal conducts best, the ε₂ of the transitions between bands is already over 1 at 0.3 eV, the lowest energy that is looked at, so no onset is given. A clear window, in which it stays under 1 just above the plasmon, is looked for only where the plasmon lies under 5 eV.", "The absorption of a small sphere of it in water has no strong, clear peak between 0.5 and 5 eV, but rises to 44 μm² per μm³ by 5 eV. The sphere's plasmon needs ε₁ near −3.5 and a small ε₂.", "From 4.53 eV to 4.66 eV, ε₁ is negative for one polarisation and positive for another, and that is the widest of several such stretches. But to count as hyperbolic it has to be larger in size than ε₂ in both, and no such range is 0.05 eV wide. Within that stretch it comes nearest at 4.55 eV, where ε is −0.24 + 13i along a and 0.22 + 13i along c.", "The order of its spins splits polarisations that the structure makes alike, so its contrast between polarisations and any hyperbolic range may owe something to that order, and aren't given as values.", "The remaining notes are on the crystal's structure and ground state.", "In its magnetic order, a distortion strains the crystal by up to 1.3% and shifts atoms by up to 0.06 Å, which is averaged out in the structure that is given."]}, "run_times": {"this_property": ["r²SCAN single point with independent-particle optics (8 atoms, 640 k-points, 320-point k-mesh for the optics, 166 bands, k·p interpolation between the k-points, spin-polarised): 3.9 min on 4 vCPUs (Intel Xeon)."]}}